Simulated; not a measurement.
{"formula": "Sc3Pd3Ge2Si", "space_group": "P-62m", "property": "relaxed structure and formation energy", "method": {"name": "r²SCAN", "program": "dft", "known_error": "On alloys and other crystals with few anions or none in our tests, it missed measured formation enthalpies by 0.05 eV per atom and volumes by 1.5% on average. Its competing phases and elements may have used any of our builds. Put on one zero, their energies agreed within 0.13 meV per atom in nine of ten, but about one magnetic run in fifty ended in another state."}, "notes": ["A learned potential took the relaxation's first steps, and DFT finished it. No distortion of lower symmetry was looked for, except any that an order of spins or orbitals brings, so the crystal may be unstable against one.", "The hull is built from a list of measured and predicted phases of these elements, in the same method. Most of those were relaxed by a learned potential and then loosely by DFT, which in a few left the potential's cell as it was.", "In our tests the cohesive energies of 22 transition metals missed by 0.4 eV per atom on average, and a compound carries its elements' errors in proportion.", "The states at the Fermi level are averaged over about 0.1 eV.", "Our list of phases has no other structure of this formula, so none was compared."], "structure": {"cell": {"a": 6.702, "c": 3.882}, "sites": [["Sc", "3f", 0.4207, 0, 0], ["Pd", "3g", 0.7571, 0, 0.5], ["Ge", "2d", "1/3", "2/3", 0.5], ["Si", "1a", 0, 0, 0]], "relaxed_in": "r²SCAN", "before_relaxation": {"source": "a guess, made by putting other elements into another crystal's structure, and relaxing or resizing it with learned potentials", "space_group": "P-62m", "cell": {"a": 6.721, "c": 3.865}, "sites": [["Sc", "3f", 0.4149, 0, 0], ["Pd", "3g", 0.7562, 0, 0.5], ["Ge", "2d", "1/3", "2/3", 0.5], ["Si", "1a", 0, 0, 0]]}}, "values": {"formation_energy_eV_per_atom": -1.002, "energy_above_hull_meV_per_atom": 0, "cohesive_energy_eV_per_atom": 5.09, "band_gap_eV": 0.0, "states_at_fermi_level_per_eV_per_atom": 0.57, "unenhanced_sommerfeld_coefficient_mJ_per_K2_per_mol_of_atoms": 1.35, "density_g_per_cm3": 6.9, "volume_Å3_per_atom": 16.78, "magnetic_order": "none", "dimensions_of_bonding": 3, "is_polar": false, "nearest_neighbours_Å": {"Pd–Si": 2.53, "Pd–Ge": 2.59, "Sc–Ge": 2.79}, "neighbours": {"Sc": "4 Ge at 2.79 Å, 1 Si at 2.82 Å, 6 Pd (2 at 2.98 and 4 at 3.13 Å) and 4 Sc at 3.48 Å", "Pd": "2 Si at 2.53 Å, 2 Ge at 2.59 Å, 2 Pd at 2.82 Å and 6 Sc (2 at 2.98 and 4 at 3.13 Å)", "Ge": "3 Pd at 2.59 Å and 6 Sc at 2.79 Å", "Si": "6 Pd at 2.53 Å and 3 Sc at 2.82 Å"}, "shortest_distances_of_other_pairs_Å": {"Ge–Ge": 3.87, "Si–Si": 3.88}, "lowest_mixture_of_other_formulas": [{"formula": "ScPdGe", "space_group": "P-62m", "share_of_atoms": 0.667, "formation_energy_eV_per_atom": -0.973, "structure_is_from": "the Materials Project"}, {"formula": "ScPdSi", "space_group": "Pmmn", "share_of_atoms": 0.333, "formation_energy_eV_per_atom": -1.01, "structure_is_by_analogy": true}], "energy_above_that_mixture_meV_per_atom": -17}, "notes_on_the_results": {"notes": ["The formation energy is relative to hcp Sc (ferromagnetic in r²SCAN, unlike the real metal; the moments lower that metal by about 40 meV per Sc atom), fcc Pd (ferromagnetic in r²SCAN, unlike the real metal; the moments lower that metal by about 10 meV per Pd atom), diamond Ge and diamond Si.", "The relaxed crystal is itself among the listed phases, one built by analogy with a form of Sc₃Ru₃Ge₂Si.", "No lower state came from starting with parallel or opposed spins."]}, "run_times": {"relaxation_and_ground_state": ["The learned potential PET-MAD, first guess at the structure, which DFT may not use (9 atoms): 15 s on 4 vCPUs (AMD EPYC).", "r²SCAN single point, 11 runs: from 10 s (9 atoms, 243 k-points, light settings) to 38 s (18 atoms, 135 k-points, spin-polarised, light settings) on 4 vCPUs (AMD EPYC), summing to 3.2 min.", "r²SCAN single point, 3 runs (18 atoms, spin-polarised, light settings): from 22 s (162 k-points) to 27 s (180 k-points) on 16 vCPUs (AMD EPYC), summing to 72 s.", "r²SCAN relaxation (9 atoms, 360 k-points, 5 steps): 23 s on 4 vCPUs (AMD EPYC).", "r²SCAN single point with band energies (9 atoms, 360 k-points, bands at 144 k-points): 12 s on 16 vCPUs (AMD EPYC).", "Together these used 38 vCPU-minutes."]}}